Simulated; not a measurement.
{"formula": "Ti2PdAu2", "space_group": "C2/m", "property": "Mössbauer parameters", "of": {"nucleus": "197Au"}, "method": {"name": "r²SCAN", "program": "dft", "known_error": "Those of linear gold(I) were 11 to 38% too small, and those of square-planar gold(III) up to 1.9 mm/s off, most of all where the measured one is near zero. These runs use the DFT code's usual PAW data, as the ground state did."}, "notes": ["The hyperfine field rests on the calculated magnetic order, leaves out its orbital and dipolar parts, which can be as large, and isn't given as a value. It has hardly been tested at this nucleus, and may be several times off.", "Spin–orbit coupling is left out, which can move the gradients at and beside Au. In our tests it moved some heavy elements' by next to nothing, and Bi's in Bi₂Se₃ by over half.", "The gradients are those of the magnetic state, whose order, uneven filling of the orbitals or slight distortion can give a site a gradient or an asymmetry that the structure's symmetry forbids.", "The line was fitted to shifts from −1.47 to +2.45 mm/s, so one outside that range may be further off.", "The remaining notes are on the crystal's structure and ground state.", "r²SCAN can give a metal moments that are too large, or that the real one lacks, and can choose the wrong order."], "caution": "The crystal's structure or ground state is in some doubt; see the notes after the results.", "values": {"sites": {"Au1": {"isomer_shift_mm_per_s": null, "quadrupole_splitting_mm_per_s": -1.07, "Vzz_1e21_V_per_m2": -10.0, "asymmetry": 0.23, "Vzz_axis": "along its bonds to Au and Ti", "contact_hyperfine_field_T": null}, "Au2": {"isomer_shift_mm_per_s": null, "quadrupole_splitting_mm_per_s": -1.78, "Vzz_1e21_V_per_m2": -15.6, "asymmetry": 0.68, "Vzz_axis": "at 30° to its shortest bond (to Ti)", "contact_hyperfine_field_T": null}}}, "structure": {"cell": {"a": 9.189, "b": 3.219, "c": 11.225, "beta": 98.5}, "sites": [["Ti", "4i", 0.048, 0, 0.3479], ["Ti", "4i", 0.1444, 0, 0.0644], ["Pd", "4i", 0.2651, 0, 0.7461], ["Au", "4i", 0.3525, 0, 0.4492], ["Au", "4i", 0.4376, 0, 0.1483]], "relaxed_in": "r²SCAN", "starting_structure": "a calculated one from the Alexandria database"}, "ground_state": {"method": "r²SCAN", "program": "dft", "energy_above_hull_meV_per_atom": 42, "magnetic_order": "antiferromagnetic", "kind_of_order_is_decided_in_this_method": false}, "notes_on_the_results": {"notes": ["The parameters are for atoms at rest. Velocities are for the γ ray of 77.3 keV. The splitting has the sign of eQVzz, for the ground level's tabulated quadrupole moment Q of +547 mb (Stone, IAEA, INDC(NDS)-0833, 2021). A site's number counts its element's sites in the structure's order.", "At Au1 the isomer shift comes out as +3.88 mm/s.", "At Au1 the calculation gives a contact hyperfine field of size 1.7 T.", "At Au2 the isomer shift comes out as +4.97 mm/s.", "At Au2 the calculation gives a contact hyperfine field of size 45.1 T.", "By Löwdin's projections in the DFT code, Au1's d orbitals hold 9.60 electrons, and dxy + dx²−y² − (dxz + dyz)/2 − dz² is +0.03, with z along the axis of Vzz; Au2's d orbitals hold 9.55 electrons, and dxy + dx²−y² − (dxz + dyz)/2 − dz² is +0.04, with z along the axis of Vzz. These counts move charge from anions to cations, so they compare only between sites with like neighbours, and to about 0.03 electron. A positive imbalance makes Vzz more positive, but uneven p orbitals, which aren't counted, often outweigh it.", "The isomer shift is against a source in Pt, from the density at the nucleus by a straight line that is fitted to the measured shifts of 12 sites. It misses those by nearly a fifth of their range, so the shift isn't given as a value.", "The remaining notes are on the crystal's structure and ground state.", "The crystal's relaxation moved far from the starting structure.", "The magnetic order is undecided, since the lowest states are too close to rank with confidence."]}, "run_times": {"this_property": ["r²SCAN single point with electric field gradients (20 atoms, 640 k-points, spin-polarised): 3.8 min on 16 vCPUs (Intel Xeon).", "r²SCAN single point with electric field gradients on a coarser k-mesh as a check (20 atoms, 320 k-points, spin-polarised): 4.5 min on 16 vCPUs (Intel Xeon).", "r²SCAN single point (20 atoms, 320 k-points, spin-polarised): 2.3 min on 16 vCPUs (Intel Xeon).", "Together these used 2.8 vCPU-hours."]}}